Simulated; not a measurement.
{"formula": "Sr2BN2Cl", "space_group": "Pnma", "property": "vacancy", "of": {"defect": "N vacancy", "site": ["N", "4c", 0.2856, 0.25, 0.199], "charge": 0}, "method": {"name": "r²SCAN supercell, relaxed in a fixed cell", "program": "dft", "known_error": "In 25 pure metals the vacancy's energy was 0.3 eV from the measured one on average and up to 1.1 eV off, and five vacancies other than O's in compounds with a gap were 0.2 to 1.1 eV too low; no alloy or metallic compound was checked, and of magnetic compounds only two oxides, whose O vacancies were 0.3 and 0.9 eV too high."}, "notes": ["It is in a supercell of 72 atoms that repeats every 10.1 Å.", "In the compound the chemical potential of N is at most its element's, and wherever it is lower, the vacancy costs less by as much.", "Only the neutral defect was calculated, though in a crystal with a gap a charged one may cost less.", "An element's sites are numbered in the order in which the structure lists them.", "The remaining notes are on the crystal's structure and ground state.", "The gap in r²SCAN is typically 20 to 30% too narrow, by our tests."], "structure": {"cell": {"a": 12.43, "b": 4.177, "c": 9.222}, "sites": [["Sr", "4c", 0.0876, 0.25, 0.1171], ["Sr", "4c", 0.1703, 0.25, 0.5596], ["B", "4c", 0.3338, 0.25, 0.3285], ["N", "4c", 0.2856, 0.25, 0.199], ["N", "4c", 0.3773, 0.25, 0.4624], ["Cl", "4c", 0.4376, 0.25, 0.8549]], "relaxed_in": "r²SCAN", "starting_structure": "a measured one from the Crystallography Open Database"}, "values": {"formation_energy_with_its_atom_put_in_its_element_eV": 4.07, "the_same_with_no_atom_moved_eV": 4.41, "element_as": "N₂ molecules", "change_of_net_moment_muB": 1.0}, "ground_state": {"method": "r²SCAN", "program": "dft", "energy_above_hull_meV_per_atom": 0, "magnetic_order": "none"}, "notes_on_the_results": {"notes": ["Of the sites that DFT relaxed, the cheapest is N1.", "Relaxing moves the nearest atom, B, by under 0.01 Å.", "The crystal's gap in r²SCAN is 3.22 eV, and the vacancy leaves 1.0 electrons in it, about 2.7 eV above the valence band.", "A learned potential (PET-OMat) gave DFT its first guesses, and found no other low minimum by pushing the atoms around this vacancy. Also relaxed: N2, 0.16 eV higher (its largest move is N's 0.48 Å, its shortest new contact is N–Sr at 3.06 Å and its highest filled level lies about 2.6 eV above the valence band)."]}, "run_times": {"this_property": ["The learned potential PET-OMat, relaxations of a supercell with a vacancy (71 atoms, 2 defect positions): 2.0 min on 16 vCPUs (AMD EPYC).", "r²SCAN relaxation in a fixed cell, 7 runs (6 k-points): from 27 s (72 atoms, 4 steps) to 86 s (71 atoms, spin-polarised, 6 steps) on 16 vCPUs (AMD EPYC), summing to 6.2 min.", "r²SCAN single point, 10 runs: from 19 s (24 atoms, 48 k-points) to 84 s (71 atoms, 16 k-points, spin-polarised) on 16 vCPUs (AMD EPYC), summing to 6.7 min.", "r²SCAN single point (24 atoms, 18 k-points): 19 s on 4 vCPUs (AMD EPYC).", "Together these used 4.0 vCPU-hours.", "Its runs, timed or not, include those on the perfect crystal, but not any shared ones behind its element's energy."]}}